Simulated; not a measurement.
{"subject": "A step of wet etching: the Si–O bond of Si(CH₂NH₂)(OH)₂–OSiH₃, attacked in water by H₃O⁺ (hydrolysis), with 3 further water molecules", "context": "The cluster is a free molecule that stands for one site of a low-k film or a silane's monolayer, with no lattice to hold it. The etchant is met in acid baths. Clusters and etchants are crossed systematically, so this needn't be a workable etch, and one step's rate isn't a film's etch rate.", "cluster_smiles": "NC[Si:1](O)(O)[O:2][SiH3]", "etchant_smiles": "[OH3+:3]", "numbered_atoms": "1 is the centre, 2 leaves it, and 3 or an atom like it attacks. Protons on N, O, S and halogens are free to move, so the names are of the starting forms.", "total_charge": 1, "method": {"search": "A learned potential (OrbMol-v2), with a correction for the solvent that we fitted to DFT, searched at random for the complexes, intermediates and saddles, with protons passing directly or by way of the other molecules. It kept only paths on which the named etchant breaks the named bond, though a water may bind the centre too, and which leave the cluster's other bonds whole. So an attack by another of the molecules, on another bond or on a capping group may be faster. Most of that search ran on a quicker network that we taught to copy the potential, which then refined the lowest. All structures are closed shells, so no path by way of radicals, or of the solid's own electrons and holes, was searched.", "structures_and_vibrations": "B3LYP-D4 in PySCF, in a C-PCM continuum of water with SMD's radii (but at least 2 Å for metals), then converged the lowest candidates, followed each saddle downhill to both its ends by relaxations in short steps, and gave the vibrations, by differences of its forces. Its basis is def2-SVP on H to F, and def2-TZVP on heavier atoms without the main groups' f functions, with diffuse functions on N, chalcogens and halogens. Every structure, vibration and energy here is from DFT or beyond. ", "energies": "Final energies are single points by PySCF, in the def2-TZVPD basis with density fitting, in SMD's continuum of water at 25 °C, with SMD18's radii for Br and I and at least 2 Å for each metal. Elements past Kr have def2's scalar-relativistic core potentials, and there is no other relativity, no spin–orbit coupling and no counterpoise correction. The second continuum is C-PCM, with 1.2 times the van der Waals radii (1.32 Å for H, and at least 2.4 Å for metals) and no surface tensions. The values in a vacuum are on the same structures. There most ions with two or more negative charges don't bind their last electrons, which only the basis holds in. CCSD(T) is a composite estimate of its basis limit in a vacuum, with ωB97M-V's solvation energy added: Hartree–Fock in quadruple zeta, MP2's correlation extrapolated from triple and quadruple zeta (both by PySCF), and Psi4's DLPNO-CCSD(T) less its local MP2 in triple zeta, with its normal cut-offs, but for a tight one on pairs and looser ones on triples. The bases are jun-cc-pV(n+d)Z for H, B to F and Al to Cl, cc-pwCVnZ for the d block, and aug-cc-pwCVnZ less its highest diffuse shell for the heavier p block, with core potentials from Cu on. The d block's outer cores and the heavier p block's d shells are correlated, and other cores are frozen. On 14 small reactions of ours, the local approximation was 0.014 eV (0.6% of their mean size) from canonical CCSD(T) on average, and at most 0.04 eV (3%), and bound every complex a little too weakly.", "charges_and_bond_orders": "Charges, Wiberg's bond orders (both in intrinsic atomic orbitals) and frontier levels are ωB97M-V's in SMD. Atoms are numbered by their lines in that point's own structure, and angles are in degrees.", "free_energies": "A free energy adds to each method's energy the zero-point and thermal terms of a rigid rotor and harmonic oscillator, with Grimme's free-rotor entropy for soft modes, at 1 mol/L. Each state is the lowest arrangement that was found for it, with no symmetry number or entropy of conformers, so values are for one bond. Changes of conformer and of hydrogen bonds, the moves of protons away from an intermediate's centre or within the reactants' and products' complexes, and a metal's uptake of water are all taken to be fast.", "barriers_and_rates": "The barrier is the largest rise in free energy along the path, from the separate reactants, their complex, or any intermediate that is reached before that rise's top. B3LYP-D4, with estimated thermal terms, judges which minima off the path are so reached. But where such a minimum seemed deep enough to raise the barrier, and its way in lay within about 30 kJ/mol of that top, ωB97M-V at 25 °C settles it for all methods. Every method's barrier is along the path that is lowest by ωB97M-V, which needn't be its own lowest. Rates are Eyring's, with no tunnelling or recrossing. The continuum is that of pure water at 25 °C at every temperature, which is a rough stand-in for a hot or concentrated bath, and its own entropy is counted in the energy. Bringing molecules together costs a gas's entropy here, so a barrier from the separate reactants probably grows too fast with temperature, by roughly 15 kJ/mol in 100 K, and these rates give no reliable activation energy."}, "known_errors": "These calculations missed their check against measurements, in every method. On 31 measured rates of molecules in water, ωB97M-V's barriers are 13 kJ/mol (17%) off on average, which is over a hundredfold in rate. It orders 49 of 53 clearly different pairs of molecules' rates rightly, but its differences are about as far off as the measured ones are large. Against 19 etch rates of Si, Ge and their compounds, each taken as one site's barrier, it's 27 kJ/mol (30%) off, and orders only 16 of 21 clear pairs rightly, so it doesn't predict selectivities. Its 22 activation energies are 30 kJ/mol (51%) too low on average. No molecule tested an oxidation, fluoride's attack on Si, or any bond of Si or Ge but Si–O, and nothing tested HfO₂, ZrO₂, a low-k film or any III–V compound but AlN. For Si–O bonds, ωB97M-V's barriers are 13 kJ/mol (19%) too high on average for four methylsiloxanes with H₃O⁺ and OH⁻, but 30 (30%) too low against six etch rates of silica. Water's own path also runs in such a bath, so a barrier above water's doesn't mean that this etchant slows the step. In our own tests, three new searches in place of the one, with an earlier and less thorough way of following them up, moved 102 barriers by 4 kJ/mol (6%) on average, 13 of them by over 10, and by at most 26. Converging and vibrating the structures again in a triple-zeta basis on every atom moved 21 smaller cases' barriers by 1.2 kJ/mol (1.4%) on average, and by at most 4. The forces leave out the grid's response. Adding it, on a finer grid, moved 34 structures' free energies by 0.3 kJ/mol on average (0.4% of a typical barrier), and by at most 3.", "separate_reactants": {"about": "The zero of every level is the cluster alone at 1 mol/L, and the etchant together with its waters at 1 mol/L, each in the continuum.", "cluster": {"centre": "Si3", "centre's_charge": 1.85, "centre's_neighbours": [{"atoms": "Si3–O6", "group": "O(Si), which leaves", "length_ang": 1.633, "bond_order": 0.72, "charge": -1.02, "hydrogen_bonds_accepted": 0}, {"atoms": "Si3–C2", "group": "CH₂(N)", "length_ang": 1.858, "bond_order": 0.77, "charge": -0.59, "angle_from_the_leaving_atom": 111}, {"atoms": "Si3–O4", "group": "OH", "length_ang": 1.651, "bond_order": 0.74, "charge": -0.92, "hydrogen_bonds_accepted": 0, "angle_from_the_leaving_atom": 104}, {"atoms": "Si3–O5", "group": "OH", "length_ang": 1.643, "bond_order": 0.77, "charge": -0.91, "hydrogen_bonds_accepted": 0, "angle_from_the_leaving_atom": 110}], "highest_filled_eV": -9.323, "lowest_empty_eV": 0.763}, "etchant_with_its_waters": {"molecules": "H₃O⁺ + 3 H₂O", "highest_filled_eV": -12.24, "imaginary_modes_counted_as_real_per_cm": ["30i"]}}, "mechanism": "associative: the centre takes a new group, and the bond breaks afterwards", "lowest_path_found": [{"point": "the reactants' complex", "molecules": "Si₂CH₁₀NO₃⁺ + 4 H₂O", "free_energy_at_25_C_kJ_per_mol": {"ωB97M-V": -41.5, "PBE0-D3(BJ)": -46.7, "r²SCAN-D4": -46.9, "LC-ωPBE-D3(BJ)": -39.4, "ωB97M-V in C-PCM": -50.5}, "energy_without_thermal_terms_by_ωB97M-V_kJ_per_mol": -121.0, "centre": "Si3", "centre's_charge": 1.85, "centre's_neighbours": [{"atoms": "Si3–O6", "group": "O(Si), which leaves", "length_ang": 1.621, "bond_order": 0.75, "charge": -1.01, "hydrogen_bonds_accepted": 0}, {"atoms": "Si3–C2", "group": "CH₂(N)", "length_ang": 1.883, "bond_order": 0.72, "charge": -0.6, "angle_from_the_leaving_atom": 106}, {"atoms": "Si3–O4", "group": "OH", "length_ang": 1.633, "bond_order": 0.78, "charge": -0.93, "hydrogen_bonds_accepted": 0, "angle_from_the_leaving_atom": 108}, {"atoms": "Si3–O5", "group": "OH", "length_ang": 1.639, "bond_order": 0.75, "charge": -0.91, "hydrogen_bonds_accepted": 1, "angle_from_the_leaving_atom": 112}]}, {"point": "saddle 1", "what": "Between the two ends of its descents, Si3–O10 forms, H24 moves from O9 to O8 and H26 moves from O10 to O9.", "unstable_mode_per_cm": "626i", "that_mode_mostly_changes": ["O8–H24", "O9–H24"], "free_energy_at_25_C_kJ_per_mol": {"ωB97M-V": 24.8, "PBE0-D3(BJ)": 16.6, "r²SCAN-D4": 7.1, "LC-ωPBE-D3(BJ)": 21.0, "ωB97M-V in C-PCM": 24.8}, "energy_without_thermal_terms_by_ωB97M-V_kJ_per_mol": -58.7, "note": "By ωB97M-V, with the thermal terms, it lies under a neighbouring minimum, and so is no barrier from that side.", "centre": "Si3", "centre's_charge": 1.77, "centre's_neighbours": [{"atoms": "Si3–O6", "group": "O(Si), which leaves", "length_ang": 1.762, "bond_order": 0.55, "charge": -1.04, "hydrogen_bonds_accepted": 0}, {"atoms": "Si3–C2", "group": "CH₂(N)", "length_ang": 1.913, "bond_order": 0.7, "charge": -0.57, "angle_from_the_leaving_atom": 91}, {"atoms": "Si3–O4", "group": "OH", "length_ang": 1.698, "bond_order": 0.67, "charge": -0.88, "hydrogen_bonds_accepted": 1, "angle_from_the_leaving_atom": 90}, {"atoms": "Si3–O5", "group": "OH", "length_ang": 1.703, "bond_order": 0.66, "charge": -0.88, "hydrogen_bonds_accepted": 1, "angle_from_the_leaving_atom": 92}, {"atoms": "Si3–O10", "group": "OH", "length_ang": 1.81, "bond_order": 0.51, "charge": -0.87, "hydrogen_bonds_accepted": 1, "angle_from_the_leaving_atom": 177}], "other_changing_bonds": [{"atoms": "O8–H24", "length_ang": 1.232, "bond_order": 0.4}, {"atoms": "O9–H24", "length_ang": 1.192, "bond_order": 0.44}, {"atoms": "O9–H26", "length_ang": 1.042, "bond_order": 0.63}, {"atoms": "O10–H26", "length_ang": 1.499, "bond_order": 0.21}]}, {"point": "intermediate 1", "what": "an adduct", "molecules": "Si₂CH₁₁NO₄ + H₃O⁺ + 2 H₂O", "free_energy_at_25_C_kJ_per_mol": {"ωB97M-V": 28.1, "PBE0-D3(BJ)": 22.3, "r²SCAN-D4": 16.9, "LC-ωPBE-D3(BJ)": 26.3, "ωB97M-V in C-PCM": 27.3}, "energy_without_thermal_terms_by_ωB97M-V_kJ_per_mol": -62.3, "centre": "Si3", "centre's_charge": 1.78, "centre's_neighbours": [{"atoms": "Si3–O6", "group": "O(Si), which leaves", "length_ang": 1.777, "bond_order": 0.53, "charge": -1.04, "hydrogen_bonds_accepted": 0}, {"atoms": "Si3–C2", "group": "CH₂(N)", "length_ang": 1.913, "bond_order": 0.69, "charge": -0.57, "angle_from_the_leaving_atom": 91}, {"atoms": "Si3–O4", "group": "OH", "length_ang": 1.688, "bond_order": 0.71, "charge": -0.9, "hydrogen_bonds_accepted": 0, "angle_from_the_leaving_atom": 89}, {"atoms": "Si3–O5", "group": "OH", "length_ang": 1.786, "bond_order": 0.55, "charge": -0.89, "hydrogen_bonds_accepted": 1, "angle_from_the_leaving_atom": 178}, {"atoms": "Si3–O10", "group": "OH", "length_ang": 1.721, "bond_order": 0.62, "charge": -0.85, "hydrogen_bonds_accepted": 1, "angle_from_the_leaving_atom": 90}]}, {"point": "saddle 2", "what": "Between the two ends of its descents, Si3–O6 breaks and H21 moves from O8 to O6.", "unstable_mode_per_cm": "580i", "that_mode_mostly_changes": ["O6–H21", "O8–H21"], "free_energy_at_25_C_kJ_per_mol": {"ωB97M-V": 27.0, "PBE0-D3(BJ)": 22.7, "r²SCAN-D4": 17.0, "LC-ωPBE-D3(BJ)": 24.1, "ωB97M-V in C-PCM": 26.8}, "energy_without_thermal_terms_by_ωB97M-V_kJ_per_mol": -54.3, "note": "By ωB97M-V, with the thermal terms, it lies under a neighbouring minimum, and so is no barrier from that side.", "centre": "Si3", "centre's_charge": 1.79, "centre's_neighbours": [{"atoms": "Si3–O6", "group": "O(Si), which leaves", "length_ang": 1.905, "bond_order": 0.4, "charge": -0.92, "hydrogen_bonds_accepted": 1}, {"atoms": "Si3–C2", "group": "CH₂(N)", "length_ang": 1.905, "bond_order": 0.7, "charge": -0.59, "angle_from_the_leaving_atom": 92}, {"atoms": "Si3–O4", "group": "OH", "length_ang": 1.686, "bond_order": 0.69, "charge": -0.87, "hydrogen_bonds_accepted": 1, "angle_from_the_leaving_atom": 86}, {"atoms": "Si3–O5", "group": "OH", "length_ang": 1.681, "bond_order": 0.7, "charge": -0.89, "hydrogen_bonds_accepted": 0, "angle_from_the_leaving_atom": 84}, {"atoms": "Si3–O9", "group": "OH", "length_ang": 1.745, "bond_order": 0.6, "charge": -0.95, "hydrogen_bonds_accepted": 0, "angle_from_the_leaving_atom": 176}], "other_changing_bonds": [{"atoms": "O6–H21", "length_ang": 1.221, "bond_order": 0.4}, {"atoms": "O8–H21", "length_ang": 1.198, "bond_order": 0.43}]}, {"point": "the products' complex", "molecules": "SiCH₈NO₃⁺ + SiH₄O + 3 H₂O", "free_energy_at_25_C_kJ_per_mol": {"ωB97M-V": -27.1, "PBE0-D3(BJ)": -33.6, "r²SCAN-D4": -34.6, "LC-ωPBE-D3(BJ)": -25.9, "ωB97M-V in C-PCM": -33.1}, "energy_without_thermal_terms_by_ωB97M-V_kJ_per_mol": -104.5, "centre": "Si3", "centre's_charge": 1.85, "centre's_neighbours": [{"atoms": "Si3–O6", "group": "OH(Si), which leaves", "length_ang": 3.534, "bond_order": 0, "charge": -0.89, "hydrogen_bonds_accepted": 2}, {"atoms": "Si3–C2", "group": "CH₂(N)", "length_ang": 1.883, "bond_order": 0.72, "charge": -0.6}, {"atoms": "Si3–O4", "group": "OH", "length_ang": 1.633, "bond_order": 0.78, "charge": -0.92, "hydrogen_bonds_accepted": 0}, {"atoms": "Si3–O5", "group": "OH", "length_ang": 1.641, "bond_order": 0.76, "charge": -0.91, "hydrogen_bonds_accepted": 1}, {"atoms": "Si3–O9", "group": "OH", "length_ang": 1.638, "bond_order": 0.76, "charge": -0.91, "hydrogen_bonds_accepted": 0}]}], "barrier": {"at_25_C_kJ_per_mol": {"ωB97M-V": 69.6, "PBE0-D3(BJ)": 69.4, "r²SCAN-D4": 63.9, "LC-ωPBE-D3(BJ)": 65.7, "ωB97M-V in C-PCM": 77.7}, "range_over_the_methods_kJ_per_mol": 13.8, "that_range_as_percent_of_ωB97M-V's_barrier": 20, "by_ωB97M-V_it_runs": "from the reactants' complex to intermediate 1", "its_parts_by_ωB97M-V_kJ_per_mol": {"energy_in_a_vacuum": 106.5, "the_continuum": -47.9, "zero_point_energy": 3.4, "thermal_enthalpy": -5.1, "minus_T_times_entropy": 12.6}, "the_same_rise_by_the_structures'_B3LYP-D4_kJ_per_mol": 85.3}, "rates": [{"celsius": 25, "barrier_by_ωB97M-V_kJ_per_mol": 69.6, "log10_of_the_rate_per_second_with_1_mol_per_L_of_etchant": {"ωB97M-V": 0.6, "PBE0-D3(BJ)": 0.6, "r²SCAN-D4": 1.6, "LC-ωPBE-D3(BJ)": 1.3, "ωB97M-V in C-PCM": -0.8}, "log10_of_the_dilute_rate_constant_from_the_separate_reactants_by_ωB97M-V_L_per_mol_s": 7.9}, {"celsius": 80, "barrier_by_ωB97M-V_kJ_per_mol": 71.6, "log10_of_the_rate_per_second_with_1_mol_per_L_of_etchant": {"ωB97M-V": 2.3, "PBE0-D3(BJ)": 2.4, "r²SCAN-D4": 3.1, "LC-ωPBE-D3(BJ)": 2.9, "ωB97M-V in C-PCM": 1.1}}, {"celsius": 160, "barrier_by_ωB97M-V_kJ_per_mol": 74.5, "log10_of_the_rate_per_second_with_1_mol_per_L_of_etchant": {"ωB97M-V": 4.0, "PBE0-D3(BJ)": 4.0, "r²SCAN-D4": 4.7, "LC-ωPBE-D3(BJ)": 4.4, "ωB97M-V in C-PCM": 3.0}}], "net_reaction": {"about": "That bond's reaction with the neutral reagent, between separate molecules in the continuum with no explicit water, each at 1 mol/L but for water, which is pure. Against eight measured equilibria, ωB97M-V's net reactions are 28 kJ/mol (109%) too favourable for the four in which HF replaces a borate's OH, and 6 (47%) off on average for the rest.", "smiles": "NC[Si](O)(O)O[SiH3] + O >> NC[Si](O)(O)O + O[SiH3]", "free_energy_at_25_C_kJ_per_mol": {"ωB97M-V": 6.6, "PBE0-D3(BJ)": 6.8, "r²SCAN-D4": 5.5, "LC-ωPBE-D3(BJ)": 8.6, "CCSD(T)": 8.3, "ωB97M-V in C-PCM": 7.7}, "energy_without_thermal_terms_by_ωB97M-V_kJ_per_mol": 21.1}, "other_saddles_or_held_points": {"about": "These are the structures' own B3LYP-D4 energies, with no thermal terms, above the reactants' complex. None is on the paths above.", "list": [{"between": ["the reactants' complex", "an adduct"], "is_a_saddle": true, "energy_kJ_per_mol": 46.7, "changing_bonds_ang": ["Si–O 2.25"]}, {"between": ["the products' complex", "an adduct"], "is_a_saddle": true, "energy_kJ_per_mol": 79.7, "changing_bonds_ang": ["Si–O 2.24"]}, {"between": ["intermediate 1", "an adduct"], "is_a_saddle": true, "energy_kJ_per_mol": 93.9, "changing_bonds_ang": ["O–H 1.58", "O–H 1.21", "O–H 1.21", "O–H 1.02"]}, {"between": ["intermediate 1", "an adduct"], "is_a_saddle": true, "energy_kJ_per_mol": 97.9, "changing_bonds_ang": ["O–H 1.57", "O–H 1.23", "O–H 1.18"]}, {"between": ["the products' complex", "an adduct"], "is_a_saddle": true, "energy_kJ_per_mol": 100.7, "changing_bonds_ang": ["Si–O 1.84", "O–H 1.51", "O–H 1.04", "O–H 1.16", "O–H 1.60", "O–H 1.26"]}]}, "starts_in_the_search": 11233, "series": ["Si(OH)₂R–OSiH₃, in which what changes is the group R on the centre", "Si(CH₂NH₂)(OH)₂–OSiH₃ with each etchant"], "structures_ang": {"the separate cluster": ["N -1.059 0.632 -1.532", "C 0.267 1.079 -1.071", "Si 1.018 -0.174 0.078", "O 1.185 -1.661 -0.619", "O 2.465 0.431 0.565", "O 0.057 -0.453 1.368", "Si -1.498 -0.588 1.896", "H -1.496 1.349 -2.113", "H -0.977 -0.198 -2.120", "H 0.977 1.313 -1.890", "H 0.149 2.013 -0.495", "H 1.740 -1.738 -1.410", "H 3.045 -0.106 1.126", "H -2.243 -1.572 1.075", "H -2.178 0.728 1.840", "H -1.448 -1.055 3.302"], "the reactants' complex": ["N 1.575 -1.157 0.741", "C 1.207 -1.099 -0.708", "Si 0.322 0.468 -1.261", "O 1.280 1.782 -1.114", "O -1.031 0.717 -0.368", "O -0.008 0.273 -2.836", "Si -1.067 0.220 -4.098", "O -0.670 -1.227 2.488", "O -0.542 1.507 2.265", "O -2.365 -1.459 0.354", "O 2.092 1.586 1.482", "H 0.741 -1.272 1.363", "H 2.200 -1.949 0.930", "H 2.133 -1.203 -1.293", "H 0.582 -1.978 -0.927", "H 1.676 1.912 -0.218", "H -1.615 -0.071 -0.165", "H -2.454 0.114 -3.586", "H -0.922 1.454 -4.905", "H -0.743 -0.963 -4.928", "H -0.688 -0.255 2.652", "H -3.301 -1.341 0.578", "H -0.632 -1.655 3.357", "H -1.099 2.198 2.655", "H -0.840 1.408 1.332", "H 2.054 -0.293 1.061", "H -1.892 -1.515 1.218", "H 2.766 2.086 1.967", "H 1.240 1.714 1.962"], "saddle 1": ["N 0.047 3.414 0.334", "C 0.222 2.227 1.229", "Si 0.131 0.529 0.353", "O -1.154 -0.560 0.571", "O 1.439 0.036 -0.620", "O -0.707 1.239 -1.025", "Si -1.958 0.881 -2.005", "O 1.586 -2.668 -0.676", "O 1.582 -2.670 1.738", "O 0.917 -0.225 1.798", "O -1.047 -2.867 -1.026", "H -0.204 4.267 0.848", "H -0.681 3.212 -0.366", "H -0.591 2.262 1.970", "H 1.163 2.370 1.775", "H -1.097 -1.065 1.396", "H 1.351 0.355 -1.531", "H -3.259 0.878 -1.283", "H -2.029 1.916 -3.070", "H -1.796 -0.445 -2.662", "H 0.906 3.618 -0.193", "H 0.634 -2.857 -0.926", "H 1.656 -1.677 -0.777", "H 1.600 -2.773 0.552", "H 0.874 -3.230 2.097", "H 1.278 -1.679 1.847", "H 1.715 0.231 2.099", "H -1.375 -2.687 -1.921", "H -1.204 -2.032 -0.526"], "intermediate 1": ["N 0.590 -0.871 1.765", "C 1.238 -0.723 0.427", "Si 0.000 -0.697 -1.030", "O 0.001 -1.860 -2.255", "O 1.150 0.345 -1.915", "O -1.135 -1.709 -0.110", "Si -1.987 -3.063 -0.414", "O 1.908 2.637 -0.839", "O -0.437 2.728 0.097", "O -1.165 0.570 -1.065", "O -0.274 1.802 2.548", "H 0.220 0.040 2.104", "H 1.232 -1.227 2.482", "H 1.898 -1.593 0.285", "H 1.875 0.168 0.464", "H 0.602 -1.670 -2.989", "H 0.882 0.559 -2.821", "H -2.886 -2.919 -1.592", "H -1.120 -4.251 -0.641", "H -2.838 -3.350 0.772", "H -0.209 -1.517 1.675", "H 2.097 3.280 -1.540", "H 1.714 1.766 -1.304", "H 0.542 2.821 -0.248", "H -0.382 2.453 1.068", "H -0.792 1.896 -0.400", "H -2.010 0.290 -0.679", "H -1.105 1.858 3.048", "H 0.390 2.238 3.108"], "saddle 2": ["N 0.303 -2.122 -0.654", "C -1.097 -1.605 -0.571", "Si -1.477 -0.043 0.451", "O -1.233 1.482 -0.225", "O -1.813 -0.261 2.084", "O 0.325 0.076 1.058", "Si 0.795 0.100 2.663", "O 2.030 0.955 -0.414", "O -3.143 -0.025 -0.067", "O 1.732 -0.553 -2.606", "O 0.767 3.245 -0.701", "H 0.874 -1.567 -1.323", "H 0.777 -2.093 0.256", "H -1.713 -2.412 -0.148", "H -1.440 -1.453 -1.604", "H -2.028 1.802 -0.679", "H -2.753 -0.275 2.312", "H 0.192 1.219 3.420", "H 2.265 0.316 2.616", "H 0.539 -1.193 3.332", "H 1.178 0.498 0.292", "H 1.177 -0.191 -3.316", "H 1.989 0.470 -1.282", "H -3.666 -0.809 0.150", "H 1.716 1.893 -0.586", "H 0.325 -3.095 -0.983", "H 2.513 -0.922 -3.048", "H -0.026 2.701 -0.462", "H 0.891 3.863 0.035"], "the products' complex": ["N 1.552 1.311 0.500", "C 2.220 0.557 -0.606", "Si 1.191 -0.832 -1.351", "O -0.164 -0.253 -2.053", "O 0.864 -1.900 -0.149", "O -1.243 1.484 -0.256", "Si -2.201 2.817 -0.517", "O -1.769 -0.308 1.564", "O 2.027 -1.514 -2.583", "O -1.706 -2.704 0.067", "O 0.889 -0.720 2.372", "H 2.105 2.129 0.783", "H 0.605 1.643 0.228", "H 2.468 1.277 -1.400", "H 3.168 0.161 -0.213", "H -0.674 0.404 -1.519", "H -0.046 -2.296 -0.111", "H -2.299 3.637 0.716", "H -1.547 3.593 -1.594", "H -3.564 2.411 -0.939", "H -0.906 -0.412 2.022", "H 1.017 -1.378 1.656", "H -1.870 -1.147 1.065", "H 2.748 -2.132 -2.388", "H -1.499 0.815 0.464", "H -1.912 -3.543 0.510", "H -2.197 -2.730 -0.770", "H 1.420 0.709 1.342", "H 1.323 -1.079 3.161"]}, "run_times": ["search by a learned potential (OrbMol-v2) plus a model of solvation (29 atoms): 687 s on 32 vCPUs (AMD EPYC).", "convergence of saddles, with the descents to their ends, by B3LYP-D4 in C-PCM water, in PySCF, 7 runs (29 atoms): 452 to 1,085 s each on 8 vCPUs (AMD EPYC, Intel Xeon).", "relaxation of the lowest candidates by B3LYP-D4 in C-PCM water, in PySCF, 3 runs (29 atoms): 319 to 474 s each on 8 vCPUs (AMD EPYC, Intel Xeon).", "vibrations by B3LYP-D4 in C-PCM water, in PySCF, 7 runs (16 to 29 atoms): 150 to 1,151 s each on 16 vCPUs (AMD EPYC, Intel Xeon).", "def2-TZVPD single points in PySCF, in four functionals in SMD water, and in ωB97M-V also in C-PCM and a vacuum, 16 runs (3 to 29 atoms): 18 to 1,345 s each on 4 vCPUs (AMD EPYC, Intel Xeon).", "search by a learned potential (OrbMol-v2) plus a model of solvation, 7 runs (13 to 16 atoms): 57 to 310 s each on 16 vCPUs (AMD EPYC, Intel Xeon).", "relaxation of the lowest candidates by B3LYP-D4 in C-PCM water, in PySCF, 7 runs (3 to 16 atoms): 17 to 267 s each on 4 vCPUs (AMD EPYC, Intel Xeon).", "vibrations by B3LYP-D4 in C-PCM water, in PySCF, 5 runs (3 to 13 atoms): 7 to 309 s each on 4 vCPUs (AMD EPYC, Intel Xeon).", "search by a learned potential (OrbMol-v2) plus a model of solvation, 2 runs (3 to 6 atoms): 10 to 18 s each on 4 vCPUs (AMD EPYC)."]}